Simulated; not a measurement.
{"material": "amorphous SiO₂/largely crystalline HfO₂ with an oxide layer of Tc", "family": "dipole layers between amorphous silica and largely crystalline hafnia", "design": {"dopant": "Tc", "codopant": null, "share": 50}, "added_cations_1e14_per_cm2": {"Tc": 7.26}, "method": "Learned potentials made this structure. NEP89 quenched the two films, and PET-MAD relaxed them, and then, with every mass set to 25 u, melted the middle of the stack at 5000 K, held it at 3200 K for 4.5 ps, cooled it to 1400 K in 9 ps and then to 100 K, and relaxed it. r²SCAN at 500 eV (PAW, Γ point, dipole correction) then relaxed it for up to 12 steps, towards 0.12 eV/Å. Atoms tagged 0 stayed where the potentials put them, and those tagged 2 moved as one body. The undoped stacks' and crystalline oxides' values were calculated beforehand in the DFT code, with the same PAW files. A threshold shift is the vacuum step of a blank, which is the same stack with a layer of HfO₂, less this stack's. In trials with Tc alone, no chain of bonds joined the silica to the hafnia in 8 of 11 cells. The shift of such a cell is that of two separate faces with the oxide between them, and not of a bonded gate stack.", "check_against_measurements": "This method missed its check: for six elements, differences between mean shifts were 0.32 V off, where 0.25 was allowed and predicting no change gives 0.44. That supports a large change's direction, and not its size. The other quantities are unchecked. No measured shift was compared for Tc.", "limits": "There is no silicon channel, gate metal or fixed charge, and the layer was put at the interface by hand. The potentials have no explicit long-range electrostatics. PET-MAD's energies favour large dipoles more than r²SCAN's do, so it probably exaggerates differences between layers. The slab's free faces can set its gap. The melt's height is fixed by an assumed volume for each oxide, which the added thickness mostly repeats.", "note": "This is one small glass. Its step scatters from glass to glass by 0.6 to 1.2 V, depending on the layer, so only the mean of many is a prediction. A state's shares are as the DFT code divides it among the atoms, and another division would give other shares.", "zero_of_the_shifts": "The blank only adds HfO₂ to HfO₂, which should shift nothing, yet its vacuum step lies 0.26 ± 0.05 V from that of the stack with no layer, for an unknown cause. So the zero of these shifts is unsure by about that much, and those from the blank were mostly more negative than the measured ones.", "r2SCAN": {"vacuum_step_hafnia_less_silica_eV": -1.238, "slab_gap_eV": 1.306, "highest_filled_state_shares": {"O": 0.93, "Si": 0.02, "Hf": 0.03, "Tc": 0.02}, "lowest_empty_state_shares": {"O": 0.48, "Si": 0.0, "Hf": 0.02, "Tc": 0.5}, "threshold_shift_V": -0.616, "largest_force_left_eV_per_angstrom": 0.245, "dopants": {"Tc": {"effective_coordination_number": 3.98, "oxygen_bond_angstrom": 1.729, "share_of_its_oxygens_on_Si": 0.09, "share_of_its_oxygens_on_Hf": 0.41}}, "Si_O_Si_bridges": 45, "oxygens_on_one_Si": 6, "O_O_bonds": 0}, "structure_from_the_learned_potentials": {"cell_angstrom": [10.5, 10.5, 32.0], "elements": "O O O O O O O O O O Si O O Si O Si O Si Si Si O O Si O Si Si O O O O O O O O O Si Si Si Si O O O O Si Si Si Si O O O O O O Si O Si Si Si O Si Si O O O Si O O O O O O O Hf O O Hf O O O Hf Hf O Hf O Hf Hf Hf Hf O Hf O O Hf O O O Hf Hf Hf O O O O O O O O O O O O Hf Hf O Hf Hf O O O Hf O O Hf O O O O O Hf O O O O O O Hf O O Hf O O O O Hf O O O O Tc O O Tc O Tc O O O O O O O O Tc Tc O Tc O O O O O O O O Tc Tc O O O O", "tags": "000000101001100110010111001110000001011111110011010100101011101010111111111211222211112211212122112222211112221211221211111121212122122122112222111111111111111111111111111111111111", "positions_angstrom": [[5.554, 1.892, 6.029], [6.562, 4.452, 5.521], [10.26, 9.547, 7.466], [0.335, 1.472, 8.585], [4.855, 10.169, 7.393], [3.696, 0.195, 5.053], [0.134, 2.774, 11.72], [0.95, 10.071, 5.14], [2.032, 8.299, 11.845], [6.982, 8.707, 7.494], [5.445, 3.518, 6.323], [3.991, 7.098, 13.342], [4.365, 1.128, 11.607], [2.313, 3.588, 5.957], [0.058, 5.784, 7.732], [4.304, 6.355, 9.266], [3.818, 6.775, 10.742], [0.138, 5.9, 6.118], [1.889, 1.726, 8.189], [5.423, 6.89, 14.113], [4.656, 7.613, 8.299], [2.943, 5.662, 8.568], [3.592, 7.825, 11.947], [7.693, 4.006, 9.876], [2.177, 0.62, 5.513], [10.296, 10.442, 8.795], [7.026, 3.369, 12.25], [7.461, 3.686, 14.724], [6.962, 1.658, 10.001], [8.821, 9.131, 5.436], [3.919, 3.954, 5.865], [5.776, 3.847, 7.913], [0.394, 7.495, 5.768], [2.238, 0.575, 7.121], [6.264, 9.827, 5.253], [5.296, 10.437, 12.255], [7.304, 8.705, 5.881], [3.735, 2.347, 10.763], [1.303, 5.752, 8.881], [0.828, 5.223, 12.378], [8.75, 10.428, 9.462], [5.774, 5.69, 9.463], [4.554, 9.086, 11.773], [1.186, 3.99, 11.376], [7.601, 5.665, 5.963], [6.919, 4.729, 8.717], [7.297, 0.1, 10.198], [5.335, 0.142, 13.828], [7.612, 5.646, 7.586], [2.666, 3.338, 11.531], [9.173, 5.46, 5.517], [10.072, 7.465, 11.635], [2.057, 3.175, 7.504], [10.387, 9.056, 5.924], [0.577, 9.628, 10.016], [5.102, 0.3, 5.909], [7.372, 4.526, 13.36], [5.566, 8.991, 8.259], [0.93, 4.513, 9.867], [0.799, 8.194, 10.789], [6.639, 3.044, 10.731], [7.103, 7.134, 5.426], [6.177, 5.62, 13.444], [1.957, 2.213, 5.09], [10.08, 6.232, 12.731], [1.336, 4.87, 5.607], [6.115, 9.642, 9.607], [8.724, 5.356, 12.878], [1.737, 1.037, 13.36], [1.138, 7.182, 9.586], [2.91, 1.748, 9.465], [6.891, 10.406, 11.777], [4.654, 2.988, 21.774], [2.273, 4.98, 18.691], [5.741, 8.695, 16.937], [1.316, 7.142, 25.415], [8.767, 9.05, 19.771], [5.035, 6.551, 15.68], [8.315, 5.776, 26.891], [10.066, 4.477, 26.52], [4.818, 1.893, 25.418], [4.818, 5.774, 26.887], [3.07, 0.224, 22.852], [8.532, 1.586, 23.34], [7.373, 2.224, 16.062], [6.839, 4.974, 22.845], [6.564, 9.726, 26.517], [6.568, 4.48, 26.518], [1.533, 10.396, 18.919], [6.727, 0.744, 22.83], [6.564, 8.253, 25.125], [10.202, 0.982, 21.408], [1.315, 1.891, 25.419], [1.504, 9.644, 23.053], [1.314, 8.582, 26.94], [8.314, 0.524, 26.894], [2.925, 5.558, 22.778], [10.131, 10.286, 22.915], [10.064, 9.728, 26.518], [3.067, 3.003, 25.133], [10.066, 3.003, 25.132], [8.313, 8.583, 26.937], [4.819, 3.333, 26.944], [3.252, 6.722, 21.113], [3.153, 7.793, 17.148], [7.455, 1.313, 18.209], [0.975, 4.536, 22.531], [4.812, 0.524, 26.89], [10.066, 8.253, 25.128], [3.066, 8.254, 25.128], [4.713, 4.381, 23.201], [8.315, 7.141, 25.412], [4.339, 5.529, 19.828], [4.73, 1.645, 23.315], [4.815, 7.142, 25.413], [3.067, 4.477, 26.52], [3.248, 1.449, 21.158], [1.316, 5.772, 26.888], [1.251, 1.811, 23.322], [10.285, 2.813, 22.266], [8.983, 6.545, 20.881], [5.77, 1.231, 16.177], [10.074, 6.066, 22.79], [8.423, 2.9, 20.175], [8.316, 3.334, 26.944], [9.733, 5.271, 18.675], [10.063, 5.724, 24.932], [8.076, 9.665, 22.498], [8.316, 1.891, 25.419], [4.956, 9.788, 22.675], [1.315, 3.331, 26.947], [3.058, 0.475, 24.933], [4.793, 7.539, 19.284], [3.066, 5.726, 24.933], [10.061, 0.475, 24.934], [4.71, 8.113, 21.572], [4.815, 8.582, 26.941], [6.563, 0.476, 24.933], [6.448, 9.961, 15.294], [8.127, 6.684, 23.303], [1.313, 0.523, 26.892], [6.567, 5.725, 24.93], [6.568, 3.004, 25.13], [3.064, 9.729, 26.518], [5.527, 2.975, 19.656], [4.284, 0.039, 18.584], [6.677, 0.662, 20.697], [6.315, 8.201, 14.22], [8.437, 8.196, 21.156], [3.209, 9.5, 20.86], [4.6, 7.04, 23.24], [2.996, 0.31, 19.609], [9.675, 0.274, 12.74], [4.727, 7.3, 17.362], [8.432, 8.54, 15.785], [2.752, 2.23, 18.797], [6.676, 8.013, 21.159], [5.913, 5.382, 21.082], [7.305, 6.538, 18.267], [10.128, 2.341, 14.539], [8.836, 4.312, 22.64], [1.39, 6.847, 23.352], [1.496, 3.447, 18.834], [0.165, 1.57, 13.135], [7.585, 3.756, 17.613], [10.07, 8.129, 15.546], [8.848, 5.788, 16.11], [10.0, 8.273, 22.19], [4.762, 5.52, 17.86], [6.631, 2.858, 22.122], [0.515, 3.152, 17.51], [0.374, 9.539, 15.148], [0.572, 3.233, 20.284], [0.215, 7.615, 17.004], [8.372, 5.353, 17.675], [7.05, 2.058, 19.692], [3.289, 4.246, 21.04], [5.039, 3.287, 10.488], [8.065, 0.594, 15.271], [10.405, 6.941, 14.174]]}, "structure_after_r2SCAN": {"cell_angstrom": [10.5, 10.5, 32.0], "elements": "O O O O O O O O O O Si O O Si O Si O Si Si Si O O Si O Si Si O O O O O O O O O Si Si Si Si O O O O Si Si Si Si O O O O O O Si O Si Si Si O Si Si O O O Si O O O O O O O Hf O O Hf O O O Hf Hf O Hf O Hf Hf Hf Hf O Hf O O Hf O O O Hf Hf Hf O O O O O O O O O O O O Hf Hf O Hf Hf O O O Hf O O Hf O O O O O Hf O O O O O O Hf O O Hf O O O O Hf O O O O Tc O O Tc O Tc O O O O O O O O Tc Tc O Tc O O O O O O O O Tc Tc O O O O", "tags": "000000101001100110010111001110000001011111110011010100101011101010111111111211222211112211212122112222211112221211221211111121212122122122112222111111111111111111111111111111111111", "positions_angstrom": [[5.554, 1.892, 6.029], [6.562, 4.452, 5.521], [10.26, 9.547, 7.466], [0.335, 1.472, 8.585], [4.855, 10.169, 7.393], [3.696, 0.195, 5.053], [0.155, 2.832, 11.777], [0.95, 10.071, 5.14], [2.045, 8.294, 11.817], [6.982, 8.707, 7.494], [5.445, 3.518, 6.323], [4.011, 7.069, 13.308], [4.348, 1.115, 11.64], [2.313, 3.588, 5.957], [0.058, 5.784, 7.732], [4.312, 6.344, 9.251], [3.819, 6.754, 10.725], [0.138, 5.9, 6.118], [1.889, 1.726, 8.189], [5.454, 6.791, 14.028], [4.656, 7.613, 8.299], [2.966, 5.635, 8.545], [3.602, 7.809, 11.923], [7.708, 3.984, 9.847], [2.177, 0.62, 5.513], [10.296, 10.442, 8.795], [7.139, 3.305, 12.205], [7.534, 3.71, 14.655], [6.969, 1.628, 9.956], [8.821, 9.131, 5.436], [3.919, 3.954, 5.865], [5.776, 3.847, 7.913], [0.394, 7.495, 5.768], [2.238, 0.575, 7.121], [6.264, 9.827, 5.253], [5.287, 10.418, 12.273], [7.304, 8.705, 5.881], [3.753, 2.332, 10.764], [1.327, 5.755, 8.852], [0.896, 5.263, 12.363], [8.765, 10.408, 9.487], [5.782, 5.683, 9.472], [4.565, 9.07, 11.752], [1.234, 4.029, 11.366], [7.601, 5.665, 5.963], [6.919, 4.729, 8.717], [7.3, 0.076, 10.202], [5.318, 0.046, 13.861], [7.612, 5.646, 7.586], [2.69, 3.341, 11.52], [9.173, 5.46, 5.517], [10.089, 7.442, 11.514], [2.057, 3.175, 7.504], [10.387, 9.056, 5.924], [0.617, 9.641, 9.989], [5.102, 0.3, 5.909], [7.438, 4.517, 13.271], [5.566, 8.991, 8.259], [0.948, 4.53, 9.861], [0.836, 8.196, 10.729], [6.673, 3.008, 10.701], [7.103, 7.134, 5.426], [6.208, 5.57, 13.272], [1.957, 2.213, 5.09], [10.127, 6.265, 12.657], [1.336, 4.87, 5.607], [6.126, 9.617, 9.612], [8.784, 5.372, 12.822], [1.718, 1.176, 13.464], [1.214, 7.206, 9.523], [2.915, 1.743, 9.468], [6.88, 10.42, 11.783], [5.334, 2.378, 21.704], [3.041, 4.434, 18.625], [6.012, 8.316, 16.897], [2.025, 6.515, 25.313], [9.6, 8.484, 19.694], [5.083, 6.304, 15.559], [9.024, 5.149, 26.789], [10.775, 3.85, 26.418], [5.527, 1.266, 25.316], [5.527, 5.146, 26.785], [3.812, -0.423, 22.783], [9.231, 1.006, 23.233], [7.822, 2.074, 15.735], [7.533, 4.405, 22.746], [7.273, 9.099, 26.415], [7.277, 3.853, 26.416], [2.123, 9.902, 18.888], [7.468, 0.141, 22.694], [7.273, 7.626, 25.023], [10.88, 0.441, 21.272], [2.024, 1.264, 25.317], [2.228, 9.042, 22.845], [2.023, 7.955, 26.838], [9.023, -0.103, 26.793], [3.645, 4.966, 22.672], [10.859, 9.739, 22.786], [10.773, 9.1, 26.416], [3.776, 2.376, 25.032], [10.775, 2.376, 25.03], [9.022, 7.956, 26.835], [5.528, 2.706, 26.842], [3.987, 6.106, 21.015], [3.514, 7.305, 17.48], [7.866, 0.928, 18.053], [1.691, 3.931, 22.436], [5.521, -0.103, 26.788], [10.775, 7.626, 25.026], [3.775, 7.627, 25.026], [5.44, 3.754, 23.118], [9.024, 6.514, 25.311], [5.07, 4.908, 19.691], [5.457, 1.006, 23.214], [5.524, 6.514, 25.311], [3.776, 3.85, 26.418], [3.925, 0.802, 21.073], [2.025, 5.145, 26.786], [1.906, 1.171, 23.225], [10.988, 2.253, 22.15], [9.798, 5.951, 20.752], [6.183, 1.178, 16.182], [10.789, 5.468, 22.688], [9.029, 2.421, 19.941], [9.026, 2.707, 26.843], [10.699, 4.902, 18.394], [10.772, 5.097, 24.83], [8.803, 9.107, 22.36], [9.025, 1.264, 25.318], [5.642, 9.143, 22.497], [2.024, 2.704, 26.846], [3.767, -0.152, 24.832], [5.5, 6.954, 19.238], [3.775, 5.099, 24.832], [10.77, -0.152, 24.833], [5.497, 7.432, 21.442], [5.524, 7.954, 26.839], [7.272, -0.152, 24.832], [6.536, 9.864, 15.253], [8.828, 6.098, 23.174], [2.022, -0.104, 26.79], [7.276, 5.098, 24.828], [7.277, 2.377, 25.029], [3.773, 9.102, 26.416], [6.138, 2.591, 19.572], [4.815, -0.398, 18.382], [7.276, 0.121, 20.56], [6.369, 8.079, 14.21], [9.218, 7.588, 21.04], [3.932, 8.808, 20.6], [5.349, 6.41, 23.15], [3.626, -0.31, 19.546], [9.796, 0.259, 12.571], [5.118, 6.866, 17.321], [8.592, 8.375, 15.911], [3.36, 1.694, 18.775], [7.466, 7.461, 20.961], [6.62, 4.936, 21.018], [8.142, 5.916, 18.316], [9.895, 2.271, 14.531], [9.536, 3.725, 22.522], [2.109, 6.239, 23.246], [2.167, 2.949, 18.725], [0.133, 1.588, 13.132], [8.606, 3.294, 17.288], [10.225, 8.151, 15.494], [9.535, 5.62, 15.984], [10.721, 7.701, 22.143], [5.446, 5.085, 17.697], [7.318, 2.27, 21.94], [1.277, 2.679, 17.336], [0.318, 9.653, 15.052], [1.165, 2.768, 20.132], [0.603, 7.689, 16.844], [9.254, 4.941, 17.509], [7.626, 1.572, 19.597], [4.001, 3.652, 20.97], [5.07, 3.256, 10.503], [8.166, 0.329, 14.874], [10.488, 7.067, 14.034]]}, "run_times": ["melt and quench of 2 cells with the learned potential PET-MAD, 64 runs (180 atoms): 2,883 to 8,793 s each on 4 vCPUs (AMD EPYC, Intel Xeon).", "r²SCAN relaxation, 114 runs (180 atoms): 167 to 1,161 s each on 16 vCPUs (AMD EPYC, Intel Xeon).", "HSE06 single point, 4 runs (180 atoms): 916 to 1,909 s each on 16 vCPUs (AMD EPYC, Intel Xeon).", "r²SCAN relaxation (180 atoms): 895 s on 16 vCPUs (AMD EPYC)."]}